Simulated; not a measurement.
{"formula": "Y2W3Si4", "space_group": "P2_1/c", "property": "electric field gradients and quadrupole couplings", "method": {"name": "r²SCAN", "program": "dft", "known_error": "In our tests on 74 crystals, 83 quadrupole couplings of various elements lay typically 10% from the measured ones, and within 25% four times in five, though small ones can be far off."}, "notes": ["The gradients are for atoms at rest. Vzz is the tensor's principal value of largest size. A site's number counts its element's sites in the structure's order.", "Spin–orbit coupling is left out, which can move the gradients at and beside W. In our tests it moved some heavy elements' by next to nothing, and Bi's in Bi₂Se₃ by over half.", "We haven't compared a gradient at W1 and W2 with measurement, so the known error doesn't cover it."], "caution": "Some of these results are doubtful; see the notes after them.", "structure": {"cell": {"a": 6.811, "b": 6.901, "c": 6.746, "beta": 108.88}, "sites": [["Y", "4e", 0.3099, 0.17, 0.4382], ["W", "2a", 0, 0, 0], ["W", "4e", 0.2481, 0.6594, 0.2521], ["Si", "4e", 0.0051, 0.6316, 0.8736], ["Si", "4e", 0.4099, 0.5459, 0.6332]], "relaxed_in": "r²SCAN", "starting_structure": "a calculated one from the Alexandria database"}, "values": {"sites": {"Y": {"Vzz_1e21_V_per_m2": 3.26, "asymmetry": 0.55}, "W1": {"Vzz_1e21_V_per_m2": -6.41, "asymmetry": 0.91}, "W2": {"Vzz_1e21_V_per_m2": 11.0, "asymmetry": 0.49}, "Si1": {"Vzz_1e21_V_per_m2": 2.01, "asymmetry": 0.63, "Vzz_axis": "at 12° to its shortest bond (to Si)"}, "Si2": {"Vzz_1e21_V_per_m2": 2.04, "asymmetry": 0.9, "Vzz_axis": "at 14° to its shortest bond (to Si)"}}}, "ground_state": {"method": "r²SCAN", "program": "dft", "energy_above_hull_meV_per_atom": 0, "magnetic_order": "none"}, "notes_on_the_results": {"notes": ["By Löwdin's projections, Si1's p orbital along the axis of Vzz holds 0.91 electrons, and the two across it 1.03 each on average; Si2's p orbital along the axis of Vzz holds 0.93 electrons, and the two across it 1.05 each on average. These counts move charge from anions to cations, so they compare only between sites with like neighbours, and to about 0.03 electron. In our tests an imbalance of under 0.2 electron followed the gradient poorly.", "At Y, W1 and W2, a coarser mesh of k-points may change the gradient by up to a quarter, or by 0.04 × 10²¹ V/m² where it is small.", "Where the asymmetry is near 1, Vzz's sign and axis say little."]}, "run_times": {"this_property": ["r²SCAN single point with electric field gradients, 2 runs (18 atoms): 18 s (336 k-points) and 33 s (640 k-points) on 16 vCPUs (AMD EPYC).", "r²SCAN single point (18 atoms, 336 k-points): 22 s on 16 vCPUs (AMD EPYC).", "Together these used 19 vCPU-minutes."]}}